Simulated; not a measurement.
{"formula": "Rb2GaNpCl6", "space_group": "P-1", "property": "effective masses", "method": {"name": "r²SCAN+rVV10 without spin–orbit coupling or phonons, as the bare bands' conductivity masses, averaged over each edge's carriers at 300 K", "program": "The DFT code and BoltzTraP2 26.3.1"}, "notes": ["A carrier's mass is the harmonic mean over directions.", "The distance to the next band is the least at one k-point, among the states within 0.1 eV of the edge.", "A density-of-states mass is that of one band with both spins which would hold as many carriers.", "The moments are held in their order, which a real crystal may have lost at 300 K. Another order, even of nearly the same energy, can halve or double a heavy mass.", "Values are capped at 50 mₑ. A heavier mass is only rough, and the interpolation's noise can make it far too light.", "In reality an actinide's 5f bands are much changed by spin–orbit coupling and by correlation, which are left out, so the figures for any edge that is made of them are only a rough guide.", "Coordinates of k are in the reciprocal axes of the conventional cell.", "The remaining notes are on the crystal's structure and ground state.", "A partly filled 5f shell has several states in r²SCAN, and a calculation can end in one that is up to 0.1 eV per atom above the lowest, with another gap and another ranking of the magnetic orders.", "The ground state's moments on neptunium are the spins alone, without the orbital moments that spin–orbit coupling brings. The real moments on neptunium, and their order, may be quite different, or they may vanish.", "r²SCAN puts the filled 5f levels of neptunium too high and the empty ones too low, so the real gap may be much wider than r²SCAN's, as it was by 1.5 to 2 eV in our tests of three dioxides.", "With spin–orbit coupling a gap in r²SCAN+rVV10 is usually too narrow, so it needn't be nearer the real one than the gap without.", "r²SCAN+rVV10 can choose the wrong magnetic order, or give one to a crystal that really has none."], "caution": "Some of these results are doubtful; see the notes after them.", "structure": {"cell": {"a": 7.904, "b": 7.651, "c": 7.351, "alpha": 116.91, "beta": 90.72, "gamma": 120.77}, "sites": [["Rb", "2i", 0.269, 0.4924, 0.7457], ["Ga", "1a", 0, 0, 0], ["Np", "1f", 0.5, 0, 0.5], ["Cl", "2i", 0.1739, 0.9616, 0.6465], ["Cl", "2i", 0.3097, 0.9549, 0.1542], ["Cl", "2i", 0.3151, 0.5149, 0.2812]], "relaxed_in": "r²SCAN+rVV10", "starting_structure": "a calculated one from the Alexandria database"}, "values": {"electron_mass_mₑ": "over 50", "electron_masses_by_direction_mₑ": {"at 15° from [101]": 47, "at 14° from the normal to the ac plane": "over 50", "at 3° from [10−1]": "over 50"}, "electron_density_of_states_mass_mₑ": 13, "effective_density_of_conduction_states_at_300_K_per_cm3": 1.2e+21, "conduction_bottom_at": "zone-boundary point k = (0.5, −0.5, 0.5)", "distance_to_the_next_conduction_band_of_its_spin_eV": 0.04, "distance_to_the_conduction_bottom_of_the_other_spin_eV": 0.75, "hole_mass_mₑ": 8.9, "hole_masses_by_direction_mₑ": {"at 13° from [101]": 4.0, "at 8° from [10−1]": 21, "at 10° from the normal to the ac plane": 26}, "hole_density_of_states_mass_mₑ": 4.1, "effective_density_of_valence_states_at_300_K_per_cm3": 2.1e+20, "valence_top_at": "zone-boundary point k = (0.5, −0.5, 0)", "distance_to_the_next_valence_band_of_its_spin_eV": 0.09, "distance_to_the_valence_top_of_the_other_spin_eV": 1.41}, "ground_state": {"method": "r²SCAN+rVV10", "program": "dft", "energy_above_hull_meV_per_atom": 116, "magnetic_order": "ferromagnetic", "kind_of_order_is_decided_in_this_method": false}, "notes_on_the_results": {"notes": ["Electrons, whose edge lies at the zone-boundary point k = (0.5, −0.5, 0.5): 46.9 mₑ at 15° from [101], 63 at 14° from the normal to the ac plane and 150 at 3° from [10−1], with a harmonic mean of 68. Their density-of-states mass, that of one band with both spins which would hold as many carriers as all their valleys do, is 13.2 mₑ. At the edge's own wavevector, the next band of its spin lies 0.13 eV higher. Among the states within 0.1 eV of the edge, that vertical distance falls to about 0.04 eV. The other spin's edge lies about 0.75 eV higher.", "HSE06 puts the conduction bottom at zone-boundary point k = (0, 0.5, 0), so the electrons' masses may differ from these.", "The gap of these bands, 1.77 eV, is well under HSE06's, 3.53, so their edges may be other states than the real ones, or have other shapes.", "The remaining notes are on the crystal's structure and ground state.", "The magnetic order is undecided, since the lowest states are too close to rank with confidence."], "on_the_method": {"known_error": "We have no test on magnets or on bands as narrow as its electrons' and holes', whose masses depend strongly on the functional, and whose real carriers often hop as small polarons."}}, "run_times": {"this_property": ["r²SCAN+rVV10 single point with band energies, 4 runs (10 atoms, 5×5×5 k-mesh, spin-polarised): from 85 s to 2.4 min (both of those: bands at 320 k-points) on 16 vCPUs (Intel Xeon), summing to 7.5 min.", "BoltzTraP2, band interpolation and Boltzmann transport (10 atoms, 7 bands, 362 irreducible k-points): 7 s on 4 vCPUs (Intel Xeon).", "Together these used 2.0 vCPU-hours."]}}